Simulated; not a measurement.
{"series": "Wet etching of Sn(OH)₃–OSn(OH)₃, with 6 further water molecules", "what_changes": "the etchant", "about": "These values are gathered from the members' own records, and the series may have further members that aren't given here. A pair of members is compared in the methods that have both. The methods disagree on it if two put it in opposite orders, each by more than any stated margin, and it's otherwise too close to tell if one is within that margin. Signs are counted likewise. A percentage is null where the mean size is within the margin. Agreement between methods doesn't show that they're right.", "quantities": [{"quantity": "the free-energy barrier at 25 °C, in kJ/mol, as the largest rise from the separate reactants, their complex or an intermediate", "methods_and_checks": ["Each cluster is a free molecule, whose name gives the bond that breaks after a dash, or as atoms 1 and 2 of its SMILES, and one step's rate isn't a film's etch rate. The functionals' values are def2-TZVPD single points by PySCF 2.15.1, in SMD water unless another continuum is named, on B3LYP-D4's structures, which a learned potential proposed, and with B3LYP-D4's vibrations. Any CCSD(T) is Psi4 1.11's DLPNO, with MP2's correction to the basis limit and ωB97M-V's solvation. The separate reactants are the cluster alone, and the etchant with its waters, each at 1 mol/L but for water, which is pure. Every method's barrier is along the path whose top is the lowest found by ωB97M-V, though it may start from a minimum beside that path, and every method's highest free energy is on that same path, which needn't be the lowest by the other methods. These calculations missed their check against measurements. ωB97M-V's barriers are 13 kJ/mol (17%) off on average for molecules in water, and order 49 of 53 clearly different pairs rightly, but its differences are about as far off as the measured ones are large. Against films' etch rates it's 27 kJ/mol (30%) off for Si, Ge and their compounds, and 44 (54%) too low for metals' oxides. It orders only 24 of 35 clear pairs of films rightly, and wrongly makes nitride faster than silica in dilute HF, and Ge slower than Si in H₂O₂.", "A metal starts with at most four neighbours here, fewer than it has in many solids, and so may react far more easily than its film. Its levels include its uptake of water, which is taken to be fast, so they aren't like for like with a nonmetal's. It can take up only the case's own few waters, which it shares with any second metal, so it may still have too few.", {"for": ["OH⁻", "H₃O⁺ (hydrolysis)"], "about": "Water's own path also runs in such a bath, so a barrier above water's doesn't mean that this etchant slows the step."}], "members": [{"member": "water", "note": "Hydrolysis. Its record lists a doubt.", "ωB97M-V": 56.9, "PBE0-D3(BJ)": 51.3, "r²SCAN-D4": 57.0, "LC-ωPBE-D3(BJ)": 57.5, "ωB97M-V in C-PCM": 55.5}, {"member": "OH⁻", "note": "Hydrolysis.", "ωB97M-V": 36.7, "PBE0-D3(BJ)": 28.7, "r²SCAN-D4": 35.7, "LC-ωPBE-D3(BJ)": 32.7, "ωB97M-V in C-PCM": 37.5}, {"member": "H₃O⁺ (hydrolysis)", "note": "Hydrolysis.", "ωB97M-V": 62.2, "PBE0-D3(BJ)": 50.8, "r²SCAN-D4": 50.4, "LC-ωPBE-D3(BJ)": 60.6, "ωB97M-V in C-PCM": 75.5}, {"member": "HF", "note": "Binding first. Its record lists a doubt.", "ωB97M-V": 56.6, "PBE0-D3(BJ)": 48.8, "r²SCAN-D4": 55.5, "LC-ωPBE-D3(BJ)": 55.1, "ωB97M-V in C-PCM": 59.6}, {"member": "F⁻", "note": "Binding first. Its record lists a doubt.", "ωB97M-V": 46.1, "PBE0-D3(BJ)": 42.4, "r²SCAN-D4": 49.2, "LC-ωPBE-D3(BJ)": 44.9, "ωB97M-V in C-PCM": 49.9}, {"member": "HF₂⁻", "note": "Binding first.", "ωB97M-V": 60.1, "PBE0-D3(BJ)": 55.9, "r²SCAN-D4": 53.6, "LC-ωPBE-D3(BJ)": 58.9, "ωB97M-V in C-PCM": 68.5}, {"member": "H₃PO₄", "note": "Binding first.", "ωB97M-V": 64.7, "PBE0-D3(BJ)": 66.0, "r²SCAN-D4": 61.9, "LC-ωPBE-D3(BJ)": 70.2, "ωB97M-V in C-PCM": 60.8}], "agreement": {"margin": 4.0, "all methods": {"on_each_member's_sign": {"agree": 7, "disagree": 0}, "on_each_pair's_order": {"agree": 11, "disagree": 5, "too_close_to_tell": 5}}, "PBE0-D3(BJ) against ωB97M-V": {"on_each_member's_sign": {"agree": 7, "disagree": 0}, "on_each_pair's_order": {"agree": 14, "disagree": 0, "too_close_to_tell": 7}, "mean_difference": -5.63, "mean_absolute_difference_as_percent_of_the_mean_size": 11.0, "mean_absolute_difference_in_changes_between_members_as_percent_of_their_mean_size": 42.0}, "r²SCAN-D4 against ωB97M-V": {"on_each_member's_sign": {"agree": 7, "disagree": 0}, "on_each_pair's_order": {"agree": 13, "disagree": 2, "too_close_to_tell": 6}, "mean_difference": -2.86, "mean_absolute_difference_as_percent_of_the_mean_size": 6.9, "mean_absolute_difference_in_changes_between_members_as_percent_of_their_mean_size": 49.9}, "LC-ωPBE-D3(BJ) against ωB97M-V": {"on_each_member's_sign": {"agree": 7, "disagree": 0}, "on_each_pair's_order": {"agree": 15, "disagree": 0, "too_close_to_tell": 6}, "mean_difference": -0.486, "mean_absolute_difference_as_percent_of_the_mean_size": 4.1, "mean_absolute_difference_in_changes_between_members_as_percent_of_their_mean_size": 27.7}, "ωB97M-V in C-PCM against ωB97M-V": {"on_each_member's_sign": {"agree": 7, "disagree": 0}, "on_each_pair's_order": {"agree": 14, "disagree": 1, "too_close_to_tell": 6}, "mean_difference": 3.43, "mean_absolute_difference_as_percent_of_the_mean_size": 9.0, "mean_absolute_difference_in_changes_between_members_as_percent_of_their_mean_size": 62.0}}}, {"quantity": "the path's highest free energy above the separate reactants at 25 °C, in kJ/mol", "methods_and_checks": ["Each cluster is a free molecule, whose name gives the bond that breaks after a dash, or as atoms 1 and 2 of its SMILES, and one step's rate isn't a film's etch rate. The functionals' values are def2-TZVPD single points by PySCF 2.15.1, in SMD water unless another continuum is named, on B3LYP-D4's structures, which a learned potential proposed, and with B3LYP-D4's vibrations. Any CCSD(T) is Psi4 1.11's DLPNO, with MP2's correction to the basis limit and ωB97M-V's solvation. The separate reactants are the cluster alone, and the etchant with its waters, each at 1 mol/L but for water, which is pure. Every method's barrier is along the path whose top is the lowest found by ωB97M-V, though it may start from a minimum beside that path, and every method's highest free energy is on that same path, which needn't be the lowest by the other methods. These calculations missed their check against measurements. ωB97M-V's barriers are 13 kJ/mol (17%) off on average for molecules in water, and order 49 of 53 clearly different pairs rightly, but its differences are about as far off as the measured ones are large. Against films' etch rates it's 27 kJ/mol (30%) off for Si, Ge and their compounds, and 44 (54%) too low for metals' oxides. It orders only 24 of 35 clear pairs of films rightly, and wrongly makes nitride faster than silica in dilute HF, and Ge slower than Si in H₂O₂.", "A metal starts with at most four neighbours here, fewer than it has in many solids, and so may react far more easily than its film. Its levels include its uptake of water, which is taken to be fast, so they aren't like for like with a nonmetal's. It can take up only the case's own few waters, which it shares with any second metal, so it may still have too few.", {"for": ["OH⁻", "H₃O⁺ (hydrolysis)"], "about": "Water's own path also runs in such a bath, so a barrier above water's doesn't mean that this etchant slows the step."}], "members": [{"member": "water", "ωB97M-V": -62.8, "PBE0-D3(BJ)": -50.4, "r²SCAN-D4": -79.8, "LC-ωPBE-D3(BJ)": -59.3, "ωB97M-V in C-PCM": -74.6}, {"member": "OH⁻", "ωB97M-V": -122.8, "PBE0-D3(BJ)": -104.0, "r²SCAN-D4": -132.9, "LC-ωPBE-D3(BJ)": -114.4, "ωB97M-V in C-PCM": -142.2}, {"member": "H₃O⁺ (hydrolysis)", "ωB97M-V": -64.5, "PBE0-D3(BJ)": -52.2, "r²SCAN-D4": -87.9, "LC-ωPBE-D3(BJ)": -59.2, "ωB97M-V in C-PCM": -62.5}, {"member": "HF", "ωB97M-V": -76.5, "PBE0-D3(BJ)": -56.6, "r²SCAN-D4": -85.9, "LC-ωPBE-D3(BJ)": -70.8, "ωB97M-V in C-PCM": -84.3}, {"member": "F⁻", "ωB97M-V": -64.5, "PBE0-D3(BJ)": -53.1, "r²SCAN-D4": -82.9, "LC-ωPBE-D3(BJ)": -57.8, "ωB97M-V in C-PCM": -94.5}, {"member": "HF₂⁻", "ωB97M-V": -72.1, "PBE0-D3(BJ)": -60.6, "r²SCAN-D4": -84.8, "LC-ωPBE-D3(BJ)": -73.4, "ωB97M-V in C-PCM": -90.9}, {"member": "H₃PO₄", "ωB97M-V": -69.1, "PBE0-D3(BJ)": -42.4, "r²SCAN-D4": -79.5, "LC-ωPBE-D3(BJ)": -59.8, "ωB97M-V in C-PCM": -72.9}], "agreement": {"margin": 4.0, "all methods": {"on_each_member's_sign": {"agree": 7, "disagree": 0}, "on_each_pair's_order": {"agree": 9, "disagree": 7, "too_close_to_tell": 5}}, "PBE0-D3(BJ) against ωB97M-V": {"on_each_member's_sign": {"agree": 7, "disagree": 0}, "on_each_pair's_order": {"agree": 12, "disagree": 3, "too_close_to_tell": 6}, "mean_difference": 16.1, "mean_absolute_difference_as_percent_of_the_mean_size": 21.2, "mean_absolute_difference_in_changes_between_members_as_percent_of_their_mean_size": 32.7}, "r²SCAN-D4 against ωB97M-V": {"on_each_member's_sign": {"agree": 7, "disagree": 0}, "on_each_pair's_order": {"agree": 9, "disagree": 1, "too_close_to_tell": 11}, "mean_difference": -14.5, "mean_absolute_difference_as_percent_of_the_mean_size": 19.0, "mean_absolute_difference_in_changes_between_members_as_percent_of_their_mean_size": 30.8}, "LC-ωPBE-D3(BJ) against ωB97M-V": {"on_each_member's_sign": {"agree": 7, "disagree": 0}, "on_each_pair's_order": {"agree": 13, "disagree": 0, "too_close_to_tell": 8}, "mean_difference": 5.37, "mean_absolute_difference_as_percent_of_the_mean_size": 7.6, "mean_absolute_difference_in_changes_between_members_as_percent_of_their_mean_size": 20.3}, "ωB97M-V in C-PCM against ωB97M-V": {"on_each_member's_sign": {"agree": 7, "disagree": 0}, "on_each_pair's_order": {"agree": 12, "disagree": 3, "too_close_to_tell": 6}, "mean_difference": -12.8, "mean_absolute_difference_as_percent_of_the_mean_size": 17.6, "mean_absolute_difference_in_changes_between_members_as_percent_of_their_mean_size": 65.3}}}, {"quantity": "the free energy of the whole reaction with the neutral reagent, between separate molecules with no explicit water at 25 °C, in kJ/mol", "methods_and_checks": ["Each cluster is a free molecule, whose name gives the bond that breaks after a dash, or as atoms 1 and 2 of its SMILES, and one step's rate isn't a film's etch rate. The functionals' values are def2-TZVPD single points by PySCF 2.15.1, in SMD water unless another continuum is named, on B3LYP-D4's structures, which a learned potential proposed, and with B3LYP-D4's vibrations. Any CCSD(T) is Psi4 1.11's DLPNO, with MP2's correction to the basis limit and ωB97M-V's solvation. The separate reactants are the cluster alone, and the etchant with its waters, each at 1 mol/L but for water, which is pure.", "Against eight measured equilibria, ωB97M-V's net reactions are 28 kJ/mol (109%) too favourable for the four in which HF replaces a borate's OH, and 6 (47%) off on average for the rest.", {"for": ["HF"], "about": "Against the NBS tables (Wagman et al., J. Phys. Chem. Ref. Data 11, Suppl. 2, 1982), ωB97M-V in SMD hydrates a lone HF 14 kJ/mol (43%) too weakly, and a water 4 kJ/mol (16%) too strongly, which by itself makes the side with HF too high."}], "members": [{"member": "water", "ωB97M-V": -12.3, "PBE0-D3(BJ)": -11.3, "r²SCAN-D4": -11.2, "LC-ωPBE-D3(BJ)": -11.4, "CCSD(T)": -8.0, "ωB97M-V in C-PCM": -9.2}, {"member": "HF", "ωB97M-V": -36.4, "PBE0-D3(BJ)": -34.4, "r²SCAN-D4": -37.4, "LC-ωPBE-D3(BJ)": -36.9, "CCSD(T)": -28.8, "ωB97M-V in C-PCM": -29.8}, {"member": "H₃PO₄", "ωB97M-V": -15.8, "PBE0-D3(BJ)": -16.9, "r²SCAN-D4": -14.6, "LC-ωPBE-D3(BJ)": -17.3, "CCSD(T)": -12.1, "ωB97M-V in C-PCM": -7.7}], "agreement": {"margin": 4.0, "all methods": {"on_each_member's_sign": {"agree": 3, "disagree": 0}, "on_each_pair's_order": {"agree": 2, "disagree": 0, "too_close_to_tell": 1}}, "PBE0-D3(BJ) against ωB97M-V": {"on_each_member's_sign": {"agree": 3, "disagree": 0}, "on_each_pair's_order": {"agree": 2, "disagree": 0, "too_close_to_tell": 1}, "mean_difference": 0.633, "mean_absolute_difference_as_percent_of_the_mean_size": 6.4, "mean_absolute_difference_in_changes_between_members_as_percent_of_their_mean_size": 12.9}, "r²SCAN-D4 against ωB97M-V": {"on_each_member's_sign": {"agree": 3, "disagree": 0}, "on_each_pair's_order": {"agree": 2, "disagree": 0, "too_close_to_tell": 1}, "mean_difference": 0.433, "mean_absolute_difference_as_percent_of_the_mean_size": 5.1, "mean_absolute_difference_in_changes_between_members_as_percent_of_their_mean_size": 9.1}, "LC-ωPBE-D3(BJ) against ωB97M-V": {"on_each_member's_sign": {"agree": 3, "disagree": 0}, "on_each_pair's_order": {"agree": 2, "disagree": 0, "too_close_to_tell": 1}, "mean_difference": -0.367, "mean_absolute_difference_as_percent_of_the_mean_size": 4.5, "mean_absolute_difference_in_changes_between_members_as_percent_of_their_mean_size": 10.0}, "CCSD(T) against ωB97M-V": {"on_each_member's_sign": {"agree": 3, "disagree": 0}, "on_each_pair's_order": {"agree": 2, "disagree": 0, "too_close_to_tell": 1}, "mean_difference": 5.2, "mean_absolute_difference_as_percent_of_the_mean_size": 24.2, "mean_absolute_difference_in_changes_between_members_as_percent_of_their_mean_size": 16.2}, "ωB97M-V in C-PCM against ωB97M-V": {"on_each_member's_sign": {"agree": 3, "disagree": 0}, "on_each_pair's_order": {"agree": 2, "disagree": 0, "too_close_to_tell": 1}, "mean_difference": 5.93, "mean_absolute_difference_as_percent_of_the_mean_size": 27.6, "mean_absolute_difference_in_changes_between_members_as_percent_of_their_mean_size": 20.7}}}]}